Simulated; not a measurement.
{"formula": "Au3Sn2Sb2", "space_group": "C2/m", "property": "Mössbauer parameters", "of": {"nucleus": "119Sn"}, "method": {"name": "r²SCAN+rVV10", "program": "dft", "known_error": "In our tests its isomer shifts missed 27 measured ones by 0.12 mm/s on average, and its splittings were typically a quarter off, and too large for tin(II)."}, "notes": ["The parameters are for atoms at rest. Velocities are for the γ ray of 23.87 keV. The splitting has the sign of eQVzz, for the excited level's tabulated quadrupole moment Q of −132 mb (Stone, IAEA, INDC(NDS)-0833, 2021).", "The isomer shift is against CaSnO₃ or SnO₂, from the density at the nucleus by a straight line that is fitted to the measured shifts of 27 sites. How well it ranks similar crystals hasn't been tested.", "Spin–orbit coupling is left out, which can move the gradients at and beside Au, Sn and Sb. In our tests it moved some heavy elements' by next to nothing, and Bi's in Bi₂Se₃ by over half."], "values": {"sites": {"Sn": {"isomer_shift_mm_per_s": 2.47, "quadrupole_splitting_mm_per_s": -0.8, "Vzz_1e21_V_per_m2": 9.67, "asymmetry": 0.08, "Vzz_axis": "at 80° to its shortest bond (to Au)"}}}, "structure": {"cell": {"a": 12.797, "b": 4.379, "c": 7.172, "beta": 123.38}, "sites": [["Au", "2a", 0, 0, 0], ["Au", "4i", 0.2738, 0, 0.2872], ["Sn", "4i", 0.3613, 0, 0.0102], ["Sb", "4i", 0.1051, 0, 0.4646]], "relaxed_in": "r²SCAN+rVV10", "starting_structure": "a calculated one from the Alexandria database"}, "ground_state": {"method": "r²SCAN+rVV10", "program": "dft", "energy_above_hull_meV_per_atom": 29, "magnetic_order": "none"}, "notes_on_the_results": {"notes": ["By Löwdin's projections, Sn's valence shell holds 1.72 s and 2.58 p electrons, of which the p orbital along the axis of Vzz holds 0.77 electrons, and the two across it 0.90 each on average. These counts move charge from anions to cations, so they compare only between sites with like neighbours, and to about 0.03 electron. In our tests an imbalance of under 0.2 electron followed the gradient poorly. In a few test crystals an s electron was worth about +3.6 mm/s of shift, and a p electron −0.4."]}, "run_times": {"this_property": ["r²SCAN+rVV10 single point with electric field gradients, 2 runs (7 atoms): 17 s (1,215 k-points) and 28 s (2,400 k-points) on 16 vCPUs (AMD EPYC).", "r²SCAN+rVV10 single point (7 atoms, 576 k-points): 18 s on 16 vCPUs (AMD EPYC).", "Together these used 17 vCPU-minutes."]}}